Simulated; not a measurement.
{"formula": "KErO2", "space_group": "R-3m", "property": "point defect", "of": {"defect": "Er on K's site"}, "method": {"name": "HSE06 supercell at one k-point, with the atoms held where r²SCAN left them after a search in PBEsol, and corrected for its size, with the 4f electrons of Er held in the core, as many as Er³⁺ has", "program": "VASP 6.6.1, with our DFT code for the band gap and the permittivities, and pydefect 0.10.1 for the correction", "known_error": "This sort of defect wasn't checked systematically, but donors' levels deeper than 0.1 eV were 0.3 eV from measured ones on average, and anion vacancies' 0.5 eV; any level at which the 4f shell of Er gains or loses an electron is missing, and so is any charge that needs one."}, "notes": ["Charges from +2 to −4 were calculated, in a supercell of 64 atoms whose images lie 10.0 Å apart. There, at one mean-value k-point, away from Γ, VASP relaxed 29 defect structures with PBEsol, and then, with r²SCAN, the best at each charge that the defect held. A relaxation stops, often at its first step in the second functional, once it is predicted to gain under 4 meV more in the first or 8 meV in the second, and that gain is counted. One that runs out of steps may have up to 50 meV left. The size correction (after Kumagai and Oba) uses a static permittivity of 8.4 to 15.4 by axis.", "Each charge's spin was chosen at a k-point that splits degenerate levels, and in PBEsol unless another came close there, so a higher one may be the true one. Only the nearest neighbours are listed, so longer bonds may be left out.", "The remaining notes are on the crystal's structure and ground state.", "Er is calculated as trivalent, with its 4f electrons held in the core, so their moment and levels are left out. Its PAW file is pslibrary's, regenerated with an added f projector that was set by agreement with VASP.", "The gap in r²SCAN is usually too narrow, but the 4f levels that are left out, above all Pr's and Tb's, can really lie inside a wide gap, and make the real one narrower still."], "caution": "Some of these results are doubtful; see the notes after them.", "values": {"host_band_gap_eV": 5.64, "stable_charges": [2, 1, 0, -1], "transition_levels": [{"charges": "+2/+1", "above_valence_band_eV": 4.89, "below_conduction_band_eV": 0.75}, {"charges": "+1/0", "above_valence_band_eV": 5.14, "below_conduction_band_eV": 0.5}, {"charges": "0/-1", "above_valence_band_eV": 5.26, "below_conduction_band_eV": 0.38}]}, "structure": {"cell": {"a": 3.409, "c": 18.545}, "sites": [["K", "3a", 0, 0, 0], ["Er", "3b", 0, 0, 0.5], ["O", "6c", 0, 0, 0.2282]], "relaxed_in": "r²SCAN", "starting_structure": "a calculated one from the Materials Project"}, "ground_state": {"method": "r²SCAN", "program": "our DFT code", "energy_above_hull_meV_per_atom": 0, "magnetic_order_without_4f_moments": "none"}, "notes_on_the_results": {"notes": ["VASP then ran HSE06 on five of the defect's structures and on the perfect cell, with the atoms held. Those are the states that were stable in r²SCAN or might become so, and the hybrid hasn't tested any other charge. The valence-band top is the perfect cell's highest level, moved by r²SCAN's step from its k-point to the true top, and the gap of 5.6 eV is HSE06's by our DFT code. The 4f electrons of Er are held in the core, so any band edge, level or trapping that they would bring is left out.", "As the Fermi level rises through the gap, the defect's charge goes from +2 to +1, then 0, then −1. (+2/+1) lies 4.89 eV above the valence-band top and 0.75 eV below the conduction-band bottom. (+1/0) lies 5.14 eV above the valence-band top and 0.50 eV below the conduction-band bottom. (0/−1) lies 5.26 eV above the valence-band top and 0.38 eV below the conduction-band bottom.", "Counting from the valence-band top, the study from r²SCAN's energies, in the same gap, has (+2/+1) at 4.51 eV; (+1/−1) unsettled at 5.29 eV. That study's energy at a charge of +1 isn't plain r²SCAN's, whose self-interaction tends to spread a carrier. The trapped electron's energy is taken from its orbital, as calculated in the same structure without that carrier. Not all of that study's levels are settled.", "At a charge of +2, it has 6 O at 2.20 to 2.66 Å, where K had 6 O at 2.77 Å. At a charge of +1, with one unpaired electron and 58% of the atoms' spin on one Er, it has 6 O at 2.21 to 2.96 Å, where K had 6 O at 2.77 Å, and lies 0.3 Å off the site. At a charge of 0, with two unpaired electrons and 54% of the atoms' spin on one Er, it has 5 O at 2.33 to 2.94 Å, where K had 6 O at 2.77 Å (of which 1 O is now 2.98 Å away). At a charge of −1, with three unpaired electrons and 54% of the atoms' spin on one Er, it has 6 O at 2.71 to 2.78 Å, where K had 6 O at 2.77 Å.", "With self-interaction taken out, the study in r²SCAN traps an electron 1.13 eV from the conduction-band bottom, at a charge of +1. Methods can differ by half an eV or more on such a carrier, even on one structure.", "The charge 0 is stable by only 0.06 eV, which is within this method's error, so it may not be stable at all. HSE06 often makes so wide a gap too narrow, by a few tenths of an eV or, in the widest, by over 2 eV, so levels may lie further from one edge or both than is given, and one just inside the true gap may be missed.", "The remaining notes are on the crystal's structure and ground state.", "Learned potentials relaxed some other structures of this formula and put them higher, and DFT didn't calculate them, so one may still be lower."]}, "run_times": {"this_property": ["Our DFT code, r²SCAN single point (4 atoms, 196 k-points): 5 s on 4 vCPUs (AMD EPYC).", "Our DFT code, HSE06 single point with band energies (4 atoms, 100 k-points, bands at 1 k-point): 14 s on 16 vCPUs (AMD EPYC).", "Our DFT code, r²SCAN single point with band energies (4 atoms, 432 k-points, bands at 4 k-points): 6 s on 4 vCPUs (AMD EPYC).", "Our DFT code, r²SCAN DFPT Γ-point phonons, permittivity and Born charges with their ground state (4 atoms, 196 k-points, 256-point k-mesh for the field's response in a reduced basis, 480-point k-mesh for the sum of the electric susceptibility): 1.8 min on 4 vCPUs (AMD EPYC).", "pydefect, finite-size charge corrections, 47 runs: 2 to 7 s each on 4 vCPUs, summing to 2.0 min.", "Its runs, timed or not, include those on the perfect crystal, and the semilocal search for the defect's structures."]}}